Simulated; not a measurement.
{"formula": "Mn3CrO6", "space_group": "R-3", "property": "surface energy and band edges", "of": {"face": "(2 1 -3 1)", "terminations": ["O, with Cr at 0.16 Å beneath it as cut", "3 O, with MnO at 0.35 Å beneath it as cut"]}, "method": {"name": "r²SCAN+U (U = 1.7 eV on Mn and 1 eV on Cr) on a slab", "program": "dft"}, "notes": ["The cut breaks 14.5 Mn–O (1.92 to 2.32 Å) and 5.3 Cr–O (1.96 to 1.98 Å) bonds per nm², for the two new faces together.", "The slab's two sides differ, so its energy and stress are their means, and any pair of numbers is in the order of the terminations.", "The slab is bare and stoichiometric. A learned potential (PET-OMat) chose its cut and starting positions, from which r²SCAN+U relaxed it, with its middle held.", "The remaining notes are on the crystal's structure and ground state.", "In our tests on oxides, the gap in r²SCAN with a U missed measured ones by 0.5 eV on average, and was about as often too wide as too narrow.", "r²SCAN+U can choose the wrong magnetic order, or give one to a crystal that really has none."], "caution": "Some of these results are doubtful; see the notes after them.", "structure": {"cell": {"a": 8.611, "c": 9.589}, "sites": [["Mn", "18f", 0.0376, 0.2796, 0.2011], ["Cr", "3a", 0, 0, 0], ["Cr", "3b", 0, 0, 0.5], ["O", "18f", 0.0028, 0.1983, 0.3929], ["O", "18f", 0.0035, 0.1804, 0.873]], "relaxed_in": "r²SCAN+U (U = 1.7 eV on Mn and 1 eV on Cr)", "starting_structure": "a calculated one from the Open Quantum Materials Database", "slab": {"atoms": 120, "thickness_A": 16.2, "surface_cell": {"a": 5.91, "b": 12.89, "gamma": 94.8}}}, "values": {"mean_surface_energy_J_per_m2": null, "ionisation_energy_eV": null, "electron_affinity_eV": null}, "ground_state": {"method": "r²SCAN+U", "program": "dft", "energy_above_hull_meV_per_atom": 67, "magnetic_order": "ferromagnetic"}, "notes_on_the_results": {"notes": ["The slab, or the cell that it's set against, may not have kept the crystal's state of spins and orbitals, since the slab has under a quarter of that cell's gap. So its figures are unreliable, and none is given as a value.", "In the slab's middle, the orbitals that have a U started from the crystal's own filling. Near its faces they went on from a thinner slab's, which had started from that too. The free atoms were slightly shaken. Some or all of the outer Cr and Mn ions ended in another filling than the crystal's. The outer ions' other fillings weren't searched, and one may lie lower.", "The remaining notes are on the crystal's structure and ground state.", "The crystal lies 67 meV per atom above another structure of this formula, one from our own calculations in space group Ia-3."], "on_the_method": {"known_error": "None applies, since it gives no value."}}, "run_times": {"this_property": ["The learned potential PET-OMat, first guess at the structure, which DFT may not use (20 atoms): 11 s on 4 vCPUs (AMD EPYC).", "The learned potential PET-OMat, screening and relaxations of candidate slabs, 5 runs: from 66 s (at most 96 atoms, 1 face) to 6.6 min (at most 200 atoms, 5 faces) on 16 vCPUs, summing to 16 min.", "r²SCAN+U single point, 22 runs (spin-polarised): from 18 s (20 atoms, 160 k-points) to 34 min (100 atoms, 70 k-points, cell with vacuum) on 16 vCPUs, summing to 2.3 h.", "r²SCAN+U single point, 2 runs (120 atoms, 50 k-points, spin-polarised, cell with vacuum): 32 to 39 min each on 32 vCPUs (Intel Xeon).", "r²SCAN+U relaxation in a fixed cell, 10 runs (spin-polarised): from 49 s (20 atoms, 195 k-points, 5 steps) to 11 min (20 atoms, 1,200 k-points, 6 steps) on 16 vCPUs, summing to 53 min.", "r²SCAN+U relaxation in a fixed cell (120 atoms, 21 k-points, spin-polarised, cell with vacuum, 7 steps): 9.5 min on 32 vCPUs (Intel Xeon).", "HSE06 single point with band energies (20 atoms, 54 k-points, bands at 4 k-points, spin-polarised): 89 s on 16 vCPUs (Intel Xeon).", "r²SCAN+U single point with band energies (20 atoms, 54 k-points, bands at 1 k-point, spin-polarised): 22 s on 4 vCPUs (Intel Xeon).", "r²SCAN+U single point with band energies, 3 runs (spin-polarised): from 8 s (20 atoms, 108 k-points, bands at 1 k-point) to 19 min (100 atoms, 20 k-points, bands at 29 k-points, cell with vacuum) on 16 vCPUs, summing to 32 min.", "HSE06 single point, with its SCF unconverged (80 atoms, 8 k-points, spin-polarised, cell with vacuum): 16 min on 32 vCPUs (AMD EPYC).", "HSE06 single point, unfinished (80 atoms, 8 k-points, spin-polarised, cell with vacuum): 5.0 h on 32 vCPUs (AMD EPYC).", "HSE06 single point, 2 runs (60 atoms, 6 k-points, spin-polarised, cell with vacuum): 63 min to 8.1 h each on 16 vCPUs (Intel Xeon).", "Together these used 422 vCPU-hours.", "These runs were for 5 cuts of its faces together."]}}